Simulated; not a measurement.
{"formula": "La2MgNi2", "space_group": "Cmmm", "property": "orbital make-up of the electronic states", "method": {"name": "r²SCAN, with Löwdin's projections of the states", "program": "our DFT code", "known_error": "In our tests on 61 crystals, our DFT code and VASP agreed within 0.05 eV on a centre and 1 point on a share nine times in ten, but another choice of orbitals often changes a share by 10 to 60% of itself, and typically moves a centre by 0.1 eV, or by 0.3 for an early metal's d and 0.7 for a metal's p."}, "notes": ["Our DFT code projects the states on free atoms' orbitals, made orthogonal by Löwdin's method, and our own script averages over energy, so counts and shares are approximate.", "A shell's centre is the mean energy of the middle 80% of its filled states, over all its element's atoms, and its marks are the means around their 10% and 90% points. Its count includes its share of the bonds, so a formally empty shell has one too.", "Energies are from the Fermi level, and states are counted down to −12 eV, or −17 for La 5d. A shell may have gaps between its marks, so its centre is a mean and needn't be a level. Weight in a distant band can pull a mark far out, and the centre too.", "Densities of states are of both spins, and are converged to about 5%, except beside narrow peaks and in dips. Those at the Fermi level are averaged over about 0.1 eV, so beside a steep edge they take in its tail.", "The rest of the states lies in shells that aren't named, such as most elements' outer s, or in no orbital, as between the atoms. Most metals' empty p shells aren't projected on, so their neighbours' counts and shares take in part of that weight.", "The d shell of La is wide enough to take in part of the neighbours' states, so its weight in the filled states and at the Fermi level can be too high.", "The f shell of La is empty in the free atom, so its count is mixed in from other states, and its weight in the filled states and at the Fermi level depends much on the projection."], "values": {"filled_shells": {"La 5d": {"electrons_per_atom": 2.5, "centre_eV": -1.89, "lower_mark_eV": -3.6, "upper_mark_eV": -0.3}, "La 4f": {"electrons_per_atom": 0.2, "centre_eV": -1.44, "lower_mark_eV": -2.7, "upper_mark_eV": -0.2}, "Ni 3d": {"electrons_per_atom": 8.9, "centre_eV": -1.77, "lower_mark_eV": -2.6, "upper_mark_eV": -0.9}}, "states_at_the_fermi_level_per_eV_per_atom": 0.77, "mean_states_per_eV_per_atom_in_ranges_from_the_fermi_level": {"−1.5 to 0 eV": 1.38, "−0.3 to 0 eV": 0.8, "0 to 0.3 eV": 0.73, "0 to 1.5 eV": 0.88}, "shares_at_the_fermi_level_percent": {"La 5d": 52, "Ni 3d": 19, "La 4f": 5, "the rest": 24}, "states_at_the_fermi_level_per_eV_per_atom_of_its_element": {"La 5d": 1.0, "La 4f": 0.09, "Ni 3d": 0.37}}, "structure": {"cell": {"a": 4.009, "b": 15.145, "c": 3.883}, "sites": [["La", "4i", 0, 0.1409, 0], ["Mg", "2c", 0.5, 0, 0.5], ["Ni", "4j", 0, 0.298, 0.5]], "relaxed_in": "r²SCAN", "starting_structure": "a calculated one from the Alexandria database"}, "ground_state": {"method": "r²SCAN", "program": "our DFT code", "energy_above_hull_meV_per_atom": 0, "magnetic_order": "none"}, "notes_on_the_results": {"notes": ["Within 1.5 eV of the Fermi level the density of states, per eV and atom and averaged over about 0.1 eV, is highest (2.73) at −1.30 eV. It stays above half of that from −2.58 to −0.98 eV, which reaches beyond those 1.5 eV. Within 1.5 eV of the Fermi level it is lowest (0.69) at −0.35 eV."]}, "run_times": {"this_property": ["Our DFT code, r²SCAN single point with density of states (5 atoms, 9×9×9 k-mesh, 17×17×17 k-mesh for the density of states): 11 s on 16 vCPUs (AMD EPYC)."]}}